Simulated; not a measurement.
{"formula": "KF", "space_group": "Fm-3m", "property": "the electronic and static permittivities, Born charges and optical vibrations at Γ", "method": {"name": "the dielectric response, starting from the crystal as relaxed in PBE0", "program": "our DFT code", "run_in": "PBE0", "as_run": ["Our DFT code calculated the response to a field and the vibrations at Γ by perturbation theory in PBE0, for the relaxed crystal."], "by_quantity": ["birefringence: PBE0, of the electrons alone, at long wavelengths; in size", "refractive index: PBE0, of the electrons alone, at long wavelengths"], "in_general": "Perturbation theory gives the electronic permittivity and, except in most magnets, the Born charges. Where it can't take the ground state's functional, another stands in. Harmonic vibrations give the ions' part. Against measurements, r²SCAN's electronic permittivity was typically 5% off (HSE06's 2%), at worst 31% high or 66% low, and the top frequency 3%. Across 120 crystals, r²SCAN's static permittivity was typically 4% off below 20, and 21% above. Our DFT code gives the electrons' response and force constants. A repeat uses VASP. Our own scripts take slopes where runs give only forces or Berry phases, impose symmetry and sum rules, find the modes, and apply Gonze and Lee's formulas."}, "notes": ["Our DFT code calculated the response to a field and the vibrations at Γ by perturbation theory in PBE0, for the relaxed crystal."], "structure": {"cell": {"a": 5.365}, "sites": [["K", "4a", 0, 0, 0], ["F", "4b", 0.5, 0.5, 0.5]], "relaxed_in": "PBE0", "starting_structure": "a measured one from the Crystallography Open Database"}, "values": {"electronic_permittivity": 1.87, "static_permittivity": 6.0, "refractive_index": 1.367, "birefringence": 0, "lowest_optical_vibration_at_Γ_in_cm⁻¹": 175, "highest_vibration_at_Γ_without_the_longitudinal_shift_in_cm⁻¹": 175, "highest_vibration_at_Γ_with_the_longitudinal_shift_in_cm⁻¹": 315}, "notes_on_the_results": {"notes": ["Electronic permittivity ε∞, with the ions held: 1.87. Well below the gap and above the vibrations, the mean gives a refractive index of 1.367.", "Born charges in e, as means over directions: K +1.13, F −1.13.", "Static permittivity, with the ions free and the cell held: 6.03. The ions' part comes from the vibration at 175 cm⁻¹, whose kinetic energy is 67% F and 33% K.", "Optical vibrations at Γ, without the longitudinal shift, in cm⁻¹: 175* (×3). Those marked * are infrared-active. With the field that a long polar wave brings, the highest frequency in any direction is 315 cm⁻¹."]}, "run_times": {"this_calculation": ["Our DFT code, PBE0 DFPT Γ-point phonons with their ground state (2 atoms, 6×6×6 k-mesh): 11 s on 16 vCPUs (Intel Xeon).", "Our DFT code, PBE0 single point (2 atoms, 4×4×4 k-mesh): 2 s on 16 vCPUs (Intel Xeon).", "Our DFT code, PBE0 DFPT permittivity and Born charges with their ground state (2 atoms, 4×4×4 k-mesh): 3 s on 16 vCPUs (Intel Xeon).", "Together these used 4.3 vCPU-minutes."]}}